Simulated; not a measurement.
{"formula": "CsPb2Br5", "space_group": "I4/mcm", "property": "the elastic constants, and the bulk, shear and Young's moduli", "method": {"name": "small strains, starting from the crystal as relaxed in revTPSS", "program": "VASP 6.6.1", "run_in": "revTPSS", "as_run": ["VASP strained the relaxed crystal, in revTPSS."], "by_quantity": ["bulk modulus: revTPSS, Hill's mean"], "in_general": "The cell is strained slightly along each independent direction, its atoms are relaxed, and the elastic constants are read from the stresses, in the ground state's own method and magnetic order. The moduli are Hill's means for a dense polycrystal at 0 K. They say how a perfect crystal gives at first, and nothing of when it yields or breaks. Our DFT code, VASP or ABINIT gives the forces and stresses, and our own scripts fit the constants to them. Outside our DFT code they also relax the atoms, and they correct VASP's stress for its cutoff."}, "notes": ["VASP strained the relaxed crystal, in revTPSS."], "caution": "Some of these results are doubtful; see the notes after them.", "structure": {"cell": {"a": 8.469, "c": 15.854}, "sites": [["Cs", "4a", 0, 0, 0.25], ["Pb", "8h", 0.163, 0.663, 0], ["Br", "4c", 0, 0, 0], ["Br", "16l", 0.153, 0.653, 0.3765]], "relaxed_in": "revTPSS", "starting_structure": "a calculated one from the Materials Project"}, "values": {"bulk_modulus_in_GPa": 13, "shear_modulus_in_GPa": 8, "Young's_modulus_in_GPa": 21}, "notes_on_the_results": {"notes": ["Elastic constants in GPa (atoms relaxed under strains of about 1%, x along a and y in the plane of a and b): C₁₁ = 32.3, C₁₂ = 16.3, C₁₃ = 6.4, C₃₃ = 12.2, C₄₄ = 7.1, C₆₆ = 15.4.", "A polycrystal, by Hill's mean: bulk modulus 12.9 GPa, shear modulus 8.4 GPa, Young's modulus 20.7 GPa, Poisson's ratio 0.23. The crystal is so anisotropic that the mean is only a rough guide, since Reuss's and Voigt's bounds put the bulk modulus between 10.8 and 15.0 GPa."]}, "run_times": {"this_calculation": ["The learned potential PET-OMat, finite-difference Hessian to precondition DFT's relaxation, 5 runs (16 atoms): 8 to 11 s each on 4 vCPUs (Intel Xeon), summing to 48 s.", "VASP, revTPSS relaxation in a fixed cell for the elastic constants, 5 runs (16 atoms, 32 k-points): from 2.2 min (1 step) to 8.7 min (3 steps) on 16 vCPUs, summing to 29 min.", "Together these used 7.9 vCPU-hours."]}}